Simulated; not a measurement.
{"material": "MoSi₂ on ZnS(110)", "family": "semiconductors under one contact", "design": {"semiconductor": "ZnS", "face": "(110)", "contact": "MoSi2"}, "name": "MoSi₂ on ZnS(110)", "semiconductor": "ZnS", "semiconductor_face": "(110)", "contact": "MoSi2", "contact_structure": "MoSi₂ type", "contact_space_group": "I4/mmm", "spin": "none, so any magnetic order is left out", "terminating_element": null, "segregated_element": null, "method": "Periodic cells of alternating semiconductor and contact, each with two interfaces and its own orientation of the contact, which takes the strain. The learned potential PET-MAD chose each cell's endings and arrangement. Our DFT code then relaxed all but the semiconductor's middle in r²SCAN (PAW, 480 eV). A barrier joins r²SCAN's Fermi level to the bulk's HSE06 band edges through the electrostatic potential in that middle, with spin–orbit coupling in the valence edge. It and the interface energy are means of the cell's two interfaces. The interface energy is against the bulk semiconductor and the strained contact, whose strain energy is the learned potential's, at the chemical potentials given, which are in the middle of any range that is left free, and against the pure element for any added atoms. That with no reservoir has each cell at the potentials that favour it least, of those that the two crystals allow. A relaxation has settled once its forces are under 0.12 eV/Å and the next step promises under 0.03 eV, or once they are under 0.35 eV/Å and two steps have gained under 0.03 eV.", "check_against_measurements": {"summary": "The calculated electron barriers were compared with 84 published values, for cleanly laid metals and a few silicides on 16 semiconductors, and their difference between two semiconductors under one contact was 0.42 eV off (root mean square), or 0.38 eV without two partly finished cases. Diamond, SiC, GaN and ZnO were then set aside, as their barriers had been 0.6 to 1.2 eV off in separate checks of changing the contact, and on the other eleven it was 0.30 eV off, against 0.58 eV for predicting none, with barriers that were 0.16 eV too low on average, and nearly 0.4 eV on ZnS, ZnTe and CdTe. The difference between two contacts on one III–V crystal was worse than predicting none, and so was that between two nitrides or other such compounds on Si or Ge. On Ge, counting a later comparison, six of the seven contacts that were calculated under 0.35 eV measure 0.49 to 0.60. The ordered alloys, InAs, GaSb, AlSb, AlP, BP, BAs, BeTe, CdSe, the polar faces of CdS, compound contacts on any of these but Si and Ge, hole barriers, interface energies and the effect of changing the face are unchecked.", "properties": {"electron barrier": {"bar": "missed, with an error in a change of 0.42 eV, against a bar of 0.40 and 1.50 for predicting no change, once two partly finished cases are counted", "least_change_taken_as_resolved": "0.45 eV"}}, "failed": {"a barrier's change between two contacts on one III–V crystal": "an error in a change of 0.22 eV, against a bar of 0.40 and 0.17 for predicting no change", "a barrier's change between two nitrides or other such compounds on Si or Ge": "an error in a change of 0.36 eV, against a bar of 0.40 and 0.26 for predicting no change"}}, "notes": ["every interface is clean and at 0 K; the search lets the outer 3 to 4 Å of each crystal mix, which for a reactive metal can take up most or all of the contact, as that may be only 11 Å thick", "the search is short and can miss the lowest arrangement, and the barriers have no image lowering or band bending", "the k-mesh is shifted to leave out the zone's centre, so states at a band's very edge aren't sampled; a negative barrier means that the Fermi level lies in the band, and its size is rough", "VASP supplied the band edges' small steps from the k-mesh to the true extrema, and the spin–orbit shift"], "caution": "Some of these results are doubtful; see the notes after them.", "electron_barrier_eV": 1.53, "hole_barrier_eV": 1.83, "hse06_band_gap_eV": 3.36, "interface_energy_J_per_m2": 1.88, "interface_energy_with_no_reservoir_J_per_m2": 2.36, "values_are": "means over the cells", "cells_without_a_result": 0, "barrier_standard_error_eV": 0.13, "barrier_standard_error_is": "from the difference between a cell's two interfaces", "chemical_potentials_against_the_elements_eV": {"Zn": -0.98, "S": -0.98, "Mo": -0.71, "Si": -0.35}, "cells": [{"contact_face": "(001)", "contact_strains_percent": [3.0, -2.9], "area_angstrom2": 61.6, "formula": "Mo24S47Si48Zn44", "electron_barrier_eV": 1.53, "hole_barrier_eV": 1.83, "interface_energy_J_per_m2": 2.04, "rough_electron_barriers_at_the_semiconductors_upper_and_lower_faces_from_the_field_in_its_middle_eV": [1.94, 1.12], "k_mesh": [4, 4, 1], "largest_force_eV_per_angstrom": 0.116, "relaxation_settled": true, "thickest_mixed_layer_angstrom": 0.0, "contact_atoms": 72, "contact_atoms_over_3.6_angstrom_from_the_semiconductors": 54, "structure_from_the_learned_potential": {"lattice_angstrom": [[3.81, 5.388, 0.0], [-7.62, 5.388, 0.0], [-5.35, 0.462, 45.54]], "species": ["Si", "Si", "Si", "Si", "Si", "Si", "Mo", "Mo", "Mo", "Mo", "Mo", "Mo", "Si", "Si", "Si", "Si", "Si", "Si", "S", "S", "S", "Zn", "Zn", "S", "Zn", "Zn", "Zn", "S", "S", "S", "Zn", "S", "S", "S", "Zn", "Zn", "Zn", "Zn", "Zn", "Zn", "S", "S", "S", "S", "S", "S", "Zn", "Zn", "Zn", "S", "S", "S", "Zn", "Zn", "Zn", "S", "S", "S", "Zn", "Zn", "Zn", "S", "S", "S", "Zn", "Zn", "Zn", "S", "S", "S", "Zn", "Zn", "Zn", "S", "S", "S", "Zn", "Zn", "Zn", "S", "S", "S", "Zn", "Zn", "Zn", "S", "S", "S", "Zn", "Zn", "Zn", "Zn", "Zn", "Zn", "S", "S", "S", "S", "Zn", "S", "Zn", "Zn", "S", "Zn", "Zn", "S", "S", "S", "S", "Si", "Si", "Si", "Si", "Si", "Si", "Mo", "Mo", "Mo", "Mo", "Mo", "Mo", "Si", "Si", "Si", "Si", "Si", "Si", "Si", "Si", "Si", "Si", "Si", "Si", "Mo", "Mo", "Mo", "Mo", "Mo", "Mo", "Si", "Si", "Si", "Si", "Si", "Si", "Si", "Si", "Si", "Si", "Si", "Si", "Mo", "Mo", "Mo", "Mo", "Mo", "Mo", "Si", "Si", "Si", "Si", "Si", "Si"], "cartesian_positions_angstrom": [[-6.712, 5.686, -18.365], [-2.269, 6.584, -18.312], [-1.646, 2.071, -18.314], [0.267, 4.781, -18.274], [-4.186, 3.876, -18.265], [-4.818, 8.359, -18.228], [-0.054, 7.035, -17.059], [-4.452, 6.124, -17.053], [-1.962, 4.324, -17.032], [2.485, 5.23, -17.034], [0.536, 2.537, -17.036], [-2.581, 8.831, -17.008], [-6.677, 5.713, -15.95], [-2.235, 6.58, -15.761], [-1.708, 2.091, -15.736], [0.254, 4.731, -15.709], [-4.136, 3.891, -15.614], [-5.415, 7.562, -15.205], [-4.13, 9.378, -15.006], [-1.834, 1.554, -13.45], [-2.041, 6.504, -13.453], [0.096, 5.387, -13.454], [-3.884, 4.972, -13.452], [-5.621, 6.699, -13.14], [3.78, 5.52, -13.158], [-1.965, 7.982, -11.546], [-1.844, 2.804, -11.446], [0.057, 4.143, -11.472], [-3.867, 3.928, -11.4], [-3.777, 9.458, -11.38], [-5.694, 8.17, -11.322], [-1.942, 6.703, -9.588], [1.938, 6.776, -9.577], [-5.702, 6.752, -9.494], [0.019, 5.438, -9.53], [-3.838, 5.343, -9.529], [-3.794, 10.803, -9.462], [-1.915, 8.054, -7.648], [-1.891, 2.708, -7.631], [-5.714, 8.101, -7.583], [0.008, 4.072, -7.64], [-3.821, 4.02, -7.625], [-3.802, 9.431, -7.602], [-1.911, 6.73, -5.733], [-5.712, 6.732, -5.712], [-1.901, 1.356, -5.734], [-3.811, 5.376, -5.707], [-7.618, 5.394, -5.689], [0.002, 5.394, -5.701], [-3.81, 4.041, -3.81], [-3.81, 9.429, -3.81], [0.0, 4.041, -3.81], [-1.905, 8.082, -3.81], [-5.715, 8.082, -3.81], [-1.905, 2.694, -3.81], [-1.905, 6.735, -1.905], [-5.715, 6.735, -1.905], [-1.905, 1.347, -1.905], [-3.81, 5.388, -1.905], [-3.81, 10.776, -1.905], [0.0, 5.388, -1.905], [-3.81, 4.041, 0.0], [-3.81, 9.429, 0.0], [0.0, 4.041, 0.0], [-1.905, 8.082, 0.0], [-5.715, 8.082, 0.0], [-1.905, 2.694, 0.0], [-1.905, 6.735, 1.905], [-5.715, 6.735, 1.905], [-1.905, 1.347, 1.905], [-3.81, 5.388, 1.905], [-7.62, 5.388, 1.905], [0.0, 5.388, 1.905], [-3.81, 4.041, 3.81], [-3.81, 9.429, 3.81], [0.0, 4.041, 3.81], [-1.905, 8.082, 3.81], [-5.715, 8.082, 3.81], [-1.905, 2.694, 3.81], [-1.906, 6.733, 5.708], [-5.708, 6.742, 5.719], [-1.909, 1.34, 5.712], [-3.809, 5.385, 5.724], [-7.614, 5.395, 5.718], [-0.004, 5.384, 5.719], [-0.01, 4.012, 7.601], [-3.812, 4.036, 7.619], [-3.795, 9.447, 7.624], [-1.902, 8.075, 7.623], [-5.696, 8.088, 7.638], [-1.924, 2.671, 7.638], [-0.036, 5.36, 9.499], [-3.766, 10.823, 9.516], [-3.813, 5.327, 9.582], [-1.921, 6.717, 9.516], [1.883, 6.684, 9.54], [-5.67, 6.772, 9.561], [-0.062, 3.932, 11.344], [-1.83, 8.146, 11.346], [-3.733, 9.506, 11.431], [-2.051, 2.7, 11.399], [-5.649, 8.202, 11.432], [-3.815, 4.095, 11.504], [-7.436, 5.482, 13.297], [-0.1, 5.071, 13.317], [-1.856, 6.704, 13.292], [1.804, 6.515, 13.35], [-5.599, 6.938, 13.374], [-3.983, 4.156, 14.776], [-1.391, 7.735, 15.158], [-0.25, 3.87, 15.465], [-5.512, 7.511, 15.498], [-3.517, 10.124, 15.553], [1.622, 6.584, 15.58], [-2.802, 5.768, 15.71], [-2.535, 3.457, 16.861], [-3.219, 7.93, 16.874], [-5.076, 5.256, 16.885], [1.9, 4.336, 16.897], [-0.605, 6.124, 16.91], [-0.013, 1.653, 16.922], [-0.963, 8.375, 18.073], [-0.332, 3.879, 18.11], [-3.481, 10.187, 18.119], [-5.409, 7.465, 18.136], [1.59, 6.606, 18.154], [-2.858, 5.696, 18.189], [-2.54, 3.44, 19.448], [-0.001, 1.655, 19.456], [-5.096, 5.238, 19.449], [-0.629, 6.143, 19.455], [1.898, 4.341, 19.45], [-3.178, 7.947, 19.45], [-0.956, 8.386, 20.747], [1.584, 6.592, 20.759], [-3.497, 10.18, 20.758], [-2.863, 5.688, 20.75], [-0.322, 3.896, 20.768], [-5.402, 7.488, 20.762], [-2.542, 3.447, 22.035], [-0.002, 1.652, 22.032], [-5.086, 5.244, 22.03], [-0.638, 6.142, 22.029], [1.902, 4.346, 22.033], [-3.178, 7.939, 22.028], [-0.956, 8.389, 23.349], [1.586, 6.591, 23.356], [-3.496, 10.184, 23.352], [-2.864, 5.692, 23.353], [-0.32, 3.897, 23.353], [-5.4, 7.491, 23.353], [-3.18, 7.938, 24.626], [-0.642, 6.14, 24.637], [1.902, 4.346, 24.625], [-5.086, 5.242, 24.629], [-2.545, 3.448, 24.643], [-0.003, 1.652, 24.635], [-0.956, 8.403, 25.928], [1.596, 6.594, 25.929], [-3.502, 10.18, 25.935], [-2.879, 5.684, 25.931], [-0.315, 3.888, 25.935], [-5.401, 7.493, 25.932]]}, "structure_relaxed_in_r2scan": {"lattice_angstrom": [[3.81, 5.388, 0.0], [-7.62, 5.388, 0.0], [-5.336, 0.465, 45.583]], "species": ["Si", "Si", "Si", "Si", "Si", "Si", "Mo", "Mo", "Mo", "Mo", "Mo", "Mo", "Si", "Si", "Si", "Si", "Si", "Si", "S", "S", "S", "Zn", "Zn", "S", "Zn", "Zn", "Zn", "S", "S", "S", "Zn", "S", "S", "S", "Zn", "Zn", "Zn", "Zn", "Zn", "Zn", "S", "S", "S", "S", "S", "S", "Zn", "Zn", "Zn", "S", "S", "S", "Zn", "Zn", "Zn", "S", "S", "S", "Zn", "Zn", "Zn", "S", "S", "S", "Zn", "Zn", "Zn", "S", "S", "S", "Zn", "Zn", "Zn", "S", "S", "S", "Zn", "Zn", "Zn", "S", "S", "S", "Zn", "Zn", "Zn", "S", "S", "S", "Zn", "Zn", "Zn", "Zn", "Zn", "Zn", "S", "S", "S", "S", "Zn", "S", "Zn", "Zn", "S", "Zn", "Zn", "S", "S", "S", "S", "Si", "Si", "Si", "Si", "Si", "Si", "Mo", "Mo", "Mo", "Mo", "Mo", "Mo", "Si", "Si", "Si", "Si", "Si", "Si", "Si", "Si", "Si", "Si", "Si", "Si", "Mo", "Mo", "Mo", "Mo", "Mo", "Mo", "Si", "Si", "Si", "Si", "Si", "Si", "Si", "Si", "Si", "Si", "Si", "Si", "Mo", "Mo", "Mo", "Mo", "Mo", "Mo", "Si", "Si", "Si", "Si", "Si", "Si"], "cartesian_positions_angstrom": [[-6.717, 5.696, -18.35], [-2.28, 6.574, -18.32], [-1.671, 2.076, -18.319], [0.25, 4.79, -18.283], [-4.194, 3.878, -18.277], [-4.832, 8.356, -18.236], [-0.078, 7.034, -17.064], [-4.473, 6.128, -17.032], [-1.987, 4.307, -17.037], [2.477, 5.23, -17.031], [0.534, 2.541, -17.024], [-2.59, 8.821, -16.99], [-6.689, 5.714, -15.945], [-2.262, 6.564, -15.759], [-1.726, 2.06, -15.744], [0.257, 4.718, -15.714], [-4.146, 3.892, -15.623], [-5.467, 7.494, -15.158], [-4.127, 9.38, -15.064], [-1.809, 1.546, -13.448], [-2.04, 6.494, -13.454], [0.101, 5.37, -13.461], [-3.89, 4.911, -13.461], [-5.575, 6.709, -13.075], [3.836, 5.542, -13.198], [-1.963, 7.975, -11.552], [-1.836, 2.796, -11.447], [0.058, 4.149, -11.459], [-3.858, 3.916, -11.377], [-3.757, 9.478, -11.396], [-5.682, 8.205, -11.302], [-1.941, 6.707, -9.58], [1.948, 6.777, -9.568], [-5.693, 6.766, -9.482], [0.022, 5.449, -9.527], [-3.836, 5.35, -9.528], [-3.78, 10.811, -9.476], [-1.915, 8.059, -7.653], [-1.887, 2.712, -7.634], [-5.711, 8.109, -7.58], [0.011, 4.076, -7.636], [-3.819, 4.022, -7.62], [-3.798, 9.44, -7.608], [-1.91, 6.734, -5.732], [-5.71, 6.736, -5.709], [-1.899, 1.358, -5.732], [-3.81, 5.378, -5.713], [-7.617, 5.395, -5.697], [0.002, 5.397, -5.705], [-3.81, 4.041, -3.81], [-3.81, 9.429, -3.81], [0.0, 4.041, -3.81], [-1.905, 8.082, -3.81], [-5.715, 8.082, -3.81], [-1.905, 2.694, -3.81], [-1.905, 6.735, -1.905], [-5.715, 6.735, -1.905], [-1.905, 1.347, -1.905], [-3.81, 5.388, -1.905], [-3.81, 10.776, -1.905], [0.0, 5.388, -1.905], [-3.81, 4.041, 0.0], [-3.81, 9.429, 0.0], [0.0, 4.041, 0.0], [-1.905, 8.082, 0.0], [-5.715, 8.082, 0.0], [-1.905, 2.694, 0.0], [-1.905, 6.735, 1.905], [-5.715, 6.735, 1.905], [-1.905, 1.347, 1.905], [-3.81, 5.388, 1.905], [-7.62, 5.388, 1.905], [0.0, 5.388, 1.905], [-3.81, 4.041, 3.81], [-3.81, 9.429, 3.81], [0.0, 4.041, 3.81], [-1.905, 8.082, 3.81], [-5.715, 8.082, 3.81], [-1.905, 2.694, 3.81], [-1.909, 6.732, 5.708], [-5.708, 6.74, 5.715], [-1.91, 1.341, 5.708], [-3.811, 5.381, 5.731], [-7.615, 5.396, 5.718], [-0.006, 5.385, 5.718], [-0.01, 4.008, 7.588], [-3.816, 4.034, 7.625], [-3.798, 9.445, 7.616], [-1.908, 8.074, 7.624], [-5.696, 8.085, 7.636], [-1.927, 2.673, 7.636], [-0.04, 5.366, 9.479], [-3.77, 10.827, 9.503], [-3.821, 5.317, 9.598], [-1.93, 6.711, 9.513], [1.877, 6.683, 9.525], [-5.67, 6.766, 9.551], [-0.069, 3.921, 11.297], [-1.849, 8.137, 11.344], [-3.741, 9.502, 11.406], [-2.052, 2.68, 11.4], [-5.658, 8.197, 11.421], [-3.823, 4.076, 11.523], [-7.434, 5.461, 13.284], [-0.114, 4.997, 13.303], [-1.869, 6.66, 13.309], [1.786, 6.502, 13.335], [-5.596, 6.948, 13.366], [-3.969, 4.132, 14.834], [-1.418, 7.71, 15.154], [-0.232, 3.887, 15.449], [-5.507, 7.523, 15.483], [-3.508, 10.14, 15.531], [1.631, 6.583, 15.569], [-2.775, 5.789, 15.719], [-2.524, 3.46, 16.835], [-3.216, 7.952, 16.841], [-5.073, 5.269, 16.86], [1.894, 4.341, 16.886], [-0.594, 6.143, 16.888], [-0.009, 1.666, 16.888], [-0.96, 8.386, 18.063], [-0.32, 3.89, 18.102], [-3.485, 10.205, 18.101], [-5.417, 7.489, 18.129], [1.605, 6.608, 18.146], [-2.85, 5.711, 18.168], [-2.549, 3.445, 19.452], [0.0, 1.66, 19.461], [-5.091, 5.239, 19.45], [-0.631, 6.163, 19.464], [1.902, 4.348, 19.456], [-3.172, 7.952, 19.456], [-0.954, 8.396, 20.738], [1.587, 6.595, 20.754], [-3.499, 10.188, 20.743], [-2.862, 5.692, 20.745], [-0.321, 3.904, 20.748], [-5.399, 7.495, 20.747], [-2.541, 3.453, 22.029], [0.001, 1.659, 22.03], [-5.084, 5.25, 22.026], [-0.641, 6.146, 22.025], [1.9, 4.348, 22.03], [-3.179, 7.942, 22.025], [-0.959, 8.396, 23.378], [1.588, 6.593, 23.384], [-3.497, 10.187, 23.379], [-2.862, 5.694, 23.383], [-0.32, 3.901, 23.383], [-5.399, 7.494, 23.382], [-3.176, 7.942, 24.654], [-0.641, 6.141, 24.665], [1.902, 4.352, 24.662], [-5.088, 5.248, 24.656], [-2.543, 3.453, 24.676], [-0.001, 1.654, 24.658], [-0.952, 8.406, 25.945], [1.596, 6.606, 25.944], [-3.497, 10.179, 25.958], [-2.872, 5.684, 25.955], [-0.325, 3.892, 25.959], [-5.401, 7.498, 25.959]]}}, {"contact_face": "(101)", "contact_strains_percent": [3.9, -2.6], "area_angstrom2": 82.1, "formula": "Mo30S56Si60Zn52", "electron_barrier_eV": 1.73, "hole_barrier_eV": 1.63, "interface_energy_J_per_m2": 1.85, "rough_electron_barriers_at_the_semiconductors_upper_and_lower_faces_from_the_field_in_its_middle_eV": [1.52, 1.94], "k_mesh": [4, 2, 1], "largest_force_eV_per_angstrom": 0.094, "relaxation_settled": true, "thickest_mixed_layer_angstrom": 0.0, "contact_atoms": 90, "contact_atoms_over_3.6_angstrom_from_the_semiconductors": 64, "structure_from_the_learned_potential": {"lattice_angstrom": [[3.81, 5.388, 0.0], [-11.43, 5.388, 0.0], [-2.502, 0.834, 41.489]], "species": ["Si", "Si", "Si", "Si", "Si", "Si", "Si", "Si", "Si", "Si", "Si", "Si", "Mo", "Mo", "Mo", "Mo", "Mo", "Mo", "Si", "Si", "Si", "Si", "Si", "Si", "S", "S", "Zn", "S", "Zn", "S", "S", "S", "Zn", "S", "S", "Zn", "Zn", "Zn", "Zn", "Zn", "Zn", "Zn", "S", "S", "S", "S", "S", "S", "S", "S", "Zn", "Zn", "Zn", "Zn", "S", "S", "S", "S", "Zn", "Zn", "Zn", "Zn", "S", "S", "S", "S", "Zn", "Zn", "Zn", "Zn", "S", "S", "S", "S", "Zn", "Zn", "Zn", "Zn", "S", "S", "S", "S", "Zn", "Zn", "Zn", "Zn", "S", "S", "S", "S", "Zn", "Zn", "Zn", "Zn", "S", "S", "S", "S", "Zn", "Zn", "Zn", "Zn", "S", "S", "S", "S", "Zn", "Zn", "Zn", "Zn", "Zn", "Zn", "Zn", "S", "S", "Zn", "S", "S", "Zn", "Zn", "Zn", "S", "S", "S", "Zn", "S", "Zn", "Zn", "S", "S", "S", "S", "Si", "Si", "Si", "Si", "Si", "Si", "Mo", "Mo", "Mo", "Mo", "Mo", "Mo", "Si", "Si", "Si", "Si", "Si", "Si", "Si", "Si", "Si", "Si", "Si", "Si", "Mo", "Mo", "Mo", "Mo", "Mo", "Mo", "Si", "Si", "Si", "Si", "Si", "Si", "Si", "Si", "Si", "Si", "Si", "Si", "Mo", "Mo", "Mo", "Mo", "Mo", "Mo", "Si", "Si", "Si", "Si", "Si", "Si", "Si", "Si", "Si", "Si", "Si", "Si", "Mo", "Mo", "Mo", "Mo", "Mo", "Mo"], "cartesian_positions_angstrom": [[-2.569, 5.82, -15.839], [1.899, 4.926, -15.822], [-4.447, 3.146, -15.821], [0.016, 2.234, -15.802], [-5.085, 9.433, -15.792], [-7.012, 6.724, -15.778], [-4.54, 7.098, -14.91], [-0.092, 6.191, -14.905], [-6.446, 4.404, -14.856], [-1.984, 3.53, -14.854], [-10.872, 5.304, -14.831], [-8.967, 8.012, -14.799], [-2.085, 7.484, -13.982], [-1.462, 1.237, -13.942], [0.453, 3.909, -13.922], [-8.469, 5.696, -13.917], [-4.02, 4.787, -13.894], [-6.501, 8.394, -13.828], [-1.649, 5.277, -13.082], [-3.533, 2.468, -13.034], [0.902, 1.587, -13.02], [-4.095, 8.697, -13.007], [-6.049, 6.084, -12.986], [2.77, 4.394, -12.983], [-7.519, 5.033, -11.656], [-0.45, 4.3, -11.552], [-1.456, 2.114, -11.482], [-7.44, 9.022, -11.465], [-2.001, 7.795, -11.439], [-3.978, 4.026, -11.429], [-9.644, 6.844, -9.633], [-5.613, 6.87, -9.59], [-7.409, 10.6, -9.549], [-1.804, 1.172, -9.461], [-1.95, 6.754, -9.432], [-0.012, 5.465, -9.476], [-3.876, 5.427, -9.418], [-7.629, 5.821, -9.326], [-9.58, 8.032, -7.68], [-5.649, 8.081, -7.648], [-1.875, 2.645, -7.623], [-1.945, 8.168, -7.568], [-7.618, 4.151, -7.664], [-0.029, 4.051, -7.638], [-3.779, 3.995, -7.61], [-7.619, 9.341, -7.617], [-5.69, 6.746, -5.715], [-1.914, 6.748, -5.718], [-9.542, 6.74, -5.719], [-1.897, 1.324, -5.71], [-7.616, 5.419, -5.707], [-3.807, 5.383, -5.712], [0.012, -0.036, -5.747], [-0.011, 5.39, -5.716], [-7.62, 4.041, -3.81], [-3.81, 4.041, -3.81], [-7.62, 9.429, -3.81], [0.0, 4.041, -3.81], [-5.715, 8.082, -3.81], [-5.715, 2.694, -3.81], [-9.525, 8.082, -3.81], [-1.905, 2.694, -3.81], [-5.715, 6.735, -1.905], [-1.905, 6.735, -1.905], [-9.525, 6.735, -1.905], [-1.905, 1.347, -1.905], [-7.62, 5.388, -1.905], [-3.81, 5.388, -1.905], [0.0, 0.0, -1.905], [0.0, 5.388, -1.905], [-7.62, 4.041, 0.0], [-3.81, 4.041, 0.0], [-7.62, 9.429, 0.0], [0.0, 4.041, 0.0], [-5.715, 8.082, 0.0], [-5.715, 2.694, 0.0], [-9.525, 8.082, 0.0], [-1.905, 2.694, 0.0], [-5.715, 6.735, 1.905], [-1.905, 6.735, 1.905], [-9.525, 6.735, 1.905], [-1.905, 1.347, 1.905], [-7.62, 5.388, 1.905], [-3.81, 5.388, 1.905], [0.0, 0.0, 1.905], [0.0, 5.388, 1.905], [-7.62, 4.041, 3.81], [-3.81, 4.041, 3.81], [-7.62, 9.429, 3.81], [0.0, 4.041, 3.81], [-5.715, 8.082, 3.81], [-5.715, 2.694, 3.81], [1.905, 2.694, 3.81], [-1.905, 2.694, 3.81], [-5.711, 6.732, 5.725], [-1.916, 6.727, 5.715], [-9.518, 6.744, 5.725], [-1.906, 1.334, 5.703], [-7.618, 5.388, 5.707], [-3.815, 5.37, 5.726], [0.011, 0.005, 5.699], [-0.009, 5.385, 5.709], [-0.008, 4.038, 7.618], [-7.595, 9.438, 7.611], [-7.625, 4.052, 7.628], [-3.822, 4.015, 7.638], [-9.518, 8.106, 7.618], [-1.909, 2.677, 7.597], [-1.922, 8.06, 7.627], [-5.7, 8.066, 7.637], [-7.556, 10.821, 9.476], [-7.628, 5.432, 9.507], [-0.034, 5.36, 9.556], [-1.956, 6.675, 9.511], [-1.901, 1.303, 9.503], [-3.846, 5.272, 9.626], [-5.698, 6.711, 9.556], [-9.5, 6.817, 9.58], [-1.913, 2.955, 11.074], [-1.832, 8.092, 11.306], [1.849, 2.994, 11.331], [-7.603, 4.006, 11.361], [-7.508, 9.451, 11.369], [-0.082, 4.179, 11.523], [-5.647, 8.02, 11.476], [-3.822, 4.023, 11.578], [-7.407, 10.781, 13.219], [-7.285, 4.883, 13.43], [-5.65, 6.627, 13.412], [-9.802, 7.342, 13.472], [1.867, 6.292, 13.496], [-2.316, 6.984, 13.532], [-3.947, 5.954, 14.744], [0.445, 5.119, 14.954], [-5.873, 3.329, 14.963], [-1.509, 2.546, 14.96], [-6.442, 9.59, 15.034], [-8.407, 6.804, 15.052], [0.905, 2.815, 15.795], [-6.06, 7.301, 15.842], [2.858, 5.528, 15.855], [-3.518, 3.758, 15.878], [-1.539, 6.406, 15.887], [-7.939, 4.585, 15.931], [-3.602, 7.66, 16.761], [-8.05, 8.617, 16.768], [0.829, 6.826, 16.775], [-9.977, 5.894, 16.828], [-5.476, 5.018, 16.845], [-1.056, 4.13, 16.858], [1.412, 4.503, 17.734], [-0.52, 1.791, 17.738], [-3.026, 5.4, 17.74], [-4.948, 2.692, 17.747], [-7.483, 6.281, 17.773], [-5.59, 8.964, 17.776], [-2.504, 3.084, 18.775], [-7.592, 10.262, 18.792], [-6.954, 3.974, 18.795], [-0.59, 5.774, 18.798], [-9.5, 7.575, 18.764], [-5.051, 6.676, 18.771], [-4.511, 4.362, 19.745], [1.838, 6.159, 19.75], [-8.964, 5.262, 19.757], [-2.605, 7.055, 19.746], [-0.067, 3.464, 19.75], [-7.062, 7.955, 19.755], [-6.489, 5.64, 20.725], [-3.943, 2.053, 20.731], [0.494, 1.153, 20.727], [-4.58, 8.338, 20.728], [-2.037, 4.748, 20.728], [2.402, 3.848, 20.731], [-1.506, 2.435, 21.714], [-6.589, 9.617, 21.721], [-5.951, 3.332, 21.717], [0.402, 5.127, 21.723], [-8.495, 6.924, 21.718], [-4.048, 6.026, 21.713], [-3.506, 3.711, 22.701], [2.844, 5.513, 22.714], [-7.958, 4.613, 22.701], [-1.597, 6.409, 22.706], [0.935, 2.816, 22.712], [-6.053, 7.305, 22.701], [-5.48, 4.993, 23.676], [0.877, 6.79, 23.686], [-9.933, 5.897, 23.686], [-3.573, 7.689, 23.677], [-1.029, 4.095, 23.683], [-8.026, 8.589, 23.688], [-0.508, 1.791, 24.642], [-5.594, 8.971, 24.644], [-4.949, 2.686, 24.648], [1.406, 4.476, 24.68], [-7.498, 6.276, 24.653], [-3.042, 5.374, 24.65]]}, "structure_relaxed_in_r2scan": {"lattice_angstrom": [[3.81, 5.388, 0.0], [-11.43, 5.388, 0.0], [-2.56, 0.863, 41.496]], "species": ["Si", "Si", "Si", "Si", "Si", "Si", "Si", "Si", "Si", "Si", "Si", "Si", "Mo", "Mo", "Mo", "Mo", "Mo", "Mo", "Si", "Si", "Si", "Si", "Si", "Si", "S", "S", "Zn", "S", "Zn", "S", "S", "S", "Zn", "S", "S", "Zn", "Zn", "Zn", "Zn", "Zn", "Zn", "Zn", "S", "S", "S", "S", "S", "S", "S", "S", "Zn", "Zn", "Zn", "Zn", "S", "S", "S", "S", "Zn", "Zn", "Zn", "Zn", "S", "S", "S", "S", "Zn", "Zn", "Zn", "Zn", "S", "S", "S", "S", "Zn", "Zn", "Zn", "Zn", "S", "S", "S", "S", "Zn", "Zn", "Zn", "Zn", "S", "S", "S", "S", "Zn", "Zn", "Zn", "Zn", "S", "S", "S", "S", "Zn", "Zn", "Zn", "Zn", "S", "S", "S", "S", "Zn", "Zn", "Zn", "Zn", "Zn", "Zn", "Zn", "S", "S", "Zn", "S", "S", "Zn", "Zn", "Zn", "S", "S", "S", "Zn", "S", "Zn", "Zn", "S", "S", "S", "S", "Si", "Si", "Si", "Si", "Si", "Si", "Mo", "Mo", "Mo", "Mo", "Mo", "Mo", "Si", "Si", "Si", "Si", "Si", "Si", "Si", "Si", "Si", "Si", "Si", "Si", "Mo", "Mo", "Mo", "Mo", "Mo", "Mo", "Si", "Si", "Si", "Si", "Si", "Si", "Si", "Si", "Si", "Si", "Si", "Si", "Mo", "Mo", "Mo", "Mo", "Mo", "Mo", "Si", "Si", "Si", "Si", "Si", "Si", "Si", "Si", "Si", "Si", "Si", "Si", "Mo", "Mo", "Mo", "Mo", "Mo", "Mo"], "cartesian_positions_angstrom": [[-2.536, 5.806, -15.833], [1.926, 4.926, -15.816], [-4.416, 3.142, -15.826], [0.036, 2.229, -15.808], [-5.066, 9.423, -15.797], [-6.985, 6.718, -15.787], [-4.511, 7.091, -14.908], [-0.07, 6.172, -14.897], [-6.441, 4.401, -14.857], [-1.968, 3.527, -14.833], [-10.879, 5.27, -14.836], [-8.916, 8.035, -14.802], [-2.072, 7.487, -13.995], [-1.448, 1.249, -13.942], [0.469, 3.905, -13.915], [-8.459, 5.71, -13.931], [-4.006, 4.783, -13.899], [-6.483, 8.403, -13.842], [-1.642, 5.286, -13.062], [-3.547, 2.472, -13.042], [0.937, 1.586, -13.082], [-4.102, 8.685, -12.98], [-6.041, 6.1, -13.017], [2.762, 4.411, -12.944], [-7.513, 5.072, -11.673], [-0.482, 4.307, -11.53], [-1.545, 2.125, -11.468], [-7.444, 9.008, -11.455], [-2.048, 7.848, -11.438], [-4.009, 4.016, -11.4], [-9.661, 6.842, -9.64], [-5.633, 6.857, -9.561], [-7.435, 10.598, -9.555], [-1.828, 1.165, -9.442], [-1.977, 6.772, -9.431], [-0.05, 5.469, -9.474], [-3.888, 5.426, -9.399], [-7.654, 5.814, -9.33], [-9.584, 8.036, -7.684], [-5.658, 8.078, -7.634], [-1.879, 2.644, -7.618], [-1.954, 8.17, -7.568], [-7.631, 4.148, -7.658], [-0.035, 4.05, -7.634], [-3.786, 3.992, -7.597], [-7.626, 9.342, -7.616], [-5.695, 6.742, -5.704], [-1.917, 6.749, -5.713], [-9.547, 6.742, -5.72], [-1.901, 1.323, -5.702], [-7.624, 5.419, -5.706], [-3.809, 5.385, -5.712], [0.007, -0.034, -5.749], [-0.014, 5.391, -5.72], [-7.62, 4.041, -3.81], [-3.81, 4.041, -3.81], [-7.62, 9.429, -3.81], [0.0, 4.041, -3.81], [-5.715, 8.082, -3.81], [-5.715, 2.694, -3.81], [-9.525, 8.082, -3.81], [-1.905, 2.694, -3.81], [-5.715, 6.735, -1.905], [-1.905, 6.735, -1.905], [-9.525, 6.735, -1.905], [-1.905, 1.347, -1.905], [-7.62, 5.388, -1.905], [-3.81, 5.388, -1.905], [0.0, 0.0, -1.905], [0.0, 5.388, -1.905], [-7.62, 4.041, 0.0], [-3.81, 4.041, 0.0], [-7.62, 9.429, 0.0], [0.0, 4.041, 0.0], [-5.715, 8.082, 0.0], [-5.715, 2.694, 0.0], [-9.525, 8.082, 0.0], [-1.905, 2.694, 0.0], [-5.715, 6.735, 1.905], [-1.905, 6.735, 1.905], [-9.525, 6.735, 1.905], [-1.905, 1.347, 1.905], [-7.62, 5.388, 1.905], [-3.81, 5.388, 1.905], [0.0, 0.0, 1.905], [0.0, 5.388, 1.905], [-7.62, 4.041, 3.81], [-3.81, 4.041, 3.81], [-7.62, 9.429, 3.81], [0.0, 4.041, 3.81], [-5.715, 8.082, 3.81], [-5.715, 2.694, 3.81], [1.905, 2.694, 3.81], [-1.905, 2.694, 3.81], [-5.709, 6.734, 5.724], [-1.913, 6.729, 5.714], [-9.515, 6.745, 5.728], [-1.901, 1.332, 5.704], [-7.615, 5.388, 5.708], [-3.812, 5.372, 5.725], [0.015, 0.002, 5.706], [-0.007, 5.386, 5.709], [-0.0, 4.04, 7.613], [-7.588, 9.441, 7.626], [-7.619, 4.054, 7.624], [-3.812, 4.014, 7.626], [-9.513, 8.11, 7.618], [-1.9, 2.679, 7.591], [-1.914, 8.066, 7.621], [-5.694, 8.071, 7.633], [-7.537, 10.824, 9.494], [-7.618, 5.431, 9.504], [-0.017, 5.371, 9.542], [-1.94, 6.681, 9.499], [-1.879, 1.302, 9.5], [-3.83, 5.278, 9.606], [-5.688, 6.708, 9.539], [-9.486, 6.822, 9.578], [-1.894, 2.966, 11.061], [-1.817, 8.094, 11.301], [1.864, 3.001, 11.324], [-7.591, 4.008, 11.35], [-7.48, 9.446, 11.402], [-0.058, 4.191, 11.503], [-5.609, 7.997, 11.465], [-3.805, 4.028, 11.54], [-7.431, 10.799, 13.247], [-7.285, 4.854, 13.441], [-5.626, 6.592, 13.38], [-9.781, 7.336, 13.46], [1.848, 6.284, 13.546], [-2.292, 6.982, 13.528], [-3.942, 5.927, 14.721], [0.422, 5.072, 14.983], [-5.829, 3.329, 14.964], [-1.484, 2.606, 14.932], [-6.429, 9.571, 15.086], [-8.385, 6.805, 15.028], [0.904, 2.791, 15.786], [-6.061, 7.281, 15.836], [2.883, 5.507, 15.815], [-3.493, 3.758, 15.901], [-1.515, 6.407, 15.9], [-7.923, 4.582, 15.925], [-3.592, 7.661, 16.74], [-8.066, 8.596, 16.776], [0.859, 6.823, 16.797], [-9.952, 5.91, 16.828], [-5.491, 5.018, 16.861], [-1.066, 4.123, 16.89], [1.416, 4.492, 17.732], [-0.507, 1.781, 17.738], [-3.032, 5.412, 17.748], [-4.956, 2.687, 17.771], [-7.492, 6.28, 17.776], [-5.585, 8.96, 17.776], [-2.51, 3.075, 18.78], [-7.596, 10.258, 18.786], [-6.958, 3.969, 18.792], [-0.586, 5.771, 18.796], [-9.504, 7.576, 18.756], [-5.051, 6.675, 18.768], [-4.523, 4.367, 19.765], [1.832, 6.159, 19.755], [-8.973, 5.266, 19.76], [-2.618, 7.061, 19.762], [-0.071, 3.467, 19.761], [-7.069, 7.958, 19.767], [-6.5, 5.642, 20.725], [-3.955, 2.053, 20.737], [0.49, 1.154, 20.726], [-4.593, 8.342, 20.726], [-2.045, 4.753, 20.734], [2.394, 3.85, 20.727], [-1.518, 2.443, 21.712], [-6.602, 9.623, 21.72], [-5.962, 3.34, 21.721], [0.39, 5.133, 21.724], [-8.505, 6.932, 21.715], [-4.059, 6.032, 21.716], [-3.524, 3.725, 22.72], [2.824, 5.524, 22.72], [-7.976, 4.627, 22.716], [-1.62, 6.423, 22.722], [0.921, 2.828, 22.724], [-6.073, 7.318, 22.718], [-5.503, 5.005, 23.682], [0.851, 6.802, 23.694], [-9.952, 5.907, 23.689], [-3.597, 7.7, 23.686], [-1.048, 4.11, 23.691], [-8.046, 8.598, 23.689], [-0.536, 1.807, 24.639], [-5.614, 8.994, 24.648], [-4.969, 2.71, 24.649], [1.382, 4.492, 24.682], [-7.525, 6.294, 24.663], [-3.063, 5.392, 24.657]]}}, {"contact_face": "(101)", "contact_strains_percent": [3.9, -2.6], "area_angstrom2": 82.1, "formula": "Mo30S57Si60Zn52", "electron_barrier_eV": 1.55, "hole_barrier_eV": 1.81, "interface_energy_J_per_m2": 1.91, "rough_electron_barriers_at_the_semiconductors_upper_and_lower_faces_from_the_field_in_its_middle_eV": [1.31, 1.79], "k_mesh": [4, 2, 1], "largest_force_eV_per_angstrom": 0.047, "relaxation_settled": true, "thickest_mixed_layer_angstrom": 0.0, "contact_atoms": 90, "contact_atoms_over_3.6_angstrom_from_the_semiconductors": 62, "structure_from_the_learned_potential": {"lattice_angstrom": [[-3.81, 5.388, 0.0], [-11.43, -5.388, 0.0], [-3.756, 1.482, 41.72]], "species": ["Si", "Si", "Si", "Si", "Si", "Si", "Si", "Si", "Si", "Si", "Si", "Si", "Mo", "Mo", "Mo", "Mo", "Mo", "Mo", "Si", "Si", "Si", "Si", "Si", "Si", "S", "S", "S", "S", "Zn", "Zn", "S", "S", "S", "S", "S", "Zn", "Zn", "Zn", "Zn", "Zn", "Zn", "Zn", "Zn", "S", "S", "S", "S", "S", "S", "S", "S", "Zn", "Zn", "Zn", "Zn", "S", "S", "S", "S", "Zn", "Zn", "Zn", "Zn", "S", "S", "S", "S", "Zn", "Zn", "Zn", "Zn", "S", "S", "S", "S", "Zn", "Zn", "Zn", "Zn", "S", "S", "S", "S", "Zn", "Zn", "Zn", "Zn", "S", "S", "S", "S", "Zn", "Zn", "Zn", "Zn", "S", "S", "S", "S", "Zn", "Zn", "Zn", "Zn", "S", "S", "S", "S", "Zn", "Zn", "Zn", "Zn", "Zn", "Zn", "Zn", "S", "S", "S", "Zn", "S", "Zn", "S", "Zn", "S", "Zn", "S", "Zn", "S", "Zn", "Zn", "S", "S", "S", "S", "Si", "Si", "Si", "Si", "Si", "Si", "Mo", "Mo", "Mo", "Mo", "Mo", "Mo", "Si", "Si", "Si", "Si", "Si", "Si", "Si", "Si", "Si", "Si", "Si", "Si", "Mo", "Mo", "Mo", "Mo", "Mo", "Mo", "Si", "Si", "Si", "Si", "Si", "Si", "Si", "Si", "Si", "Si", "Si", "Si", "Mo", "Mo", "Mo", "Mo", "Mo", "Mo", "Si", "Si", "Si", "Si", "Si", "Si", "Si", "Si", "Si", "Si", "Si", "Si", "Mo", "Mo", "Mo", "Mo", "Mo", "Mo"], "cartesian_positions_angstrom": [[-7.594, -3.375, -16.101], [-10.77, -2.469, -16.066], [-8.256, 1.145, -16.061], [-5.037, 0.25, -16.045], [-13.948, -1.568, -16.036], [-1.868, -0.651, -16.032], [-7.685, 3.472, -15.147], [-7.085, -1.063, -15.146], [-1.312, 1.616, -15.11], [-13.393, 0.701, -15.088], [-4.487, 2.512, -15.065], [-10.158, -0.189, -15.05], [-9.674, 2.214, -14.246], [-9.036, -2.399, -14.204], [-3.333, 0.394, -14.142], [-3.973, 4.848, -14.134], [-12.198, -1.466, -14.138], [-6.516, 1.277, -14.082], [-11.592, 0.967, -13.306], [-11.033, -3.57, -13.266], [-5.363, -0.876, -13.268], [-5.991, 3.671, -13.252], [-2.744, 2.73, -13.202], [-8.042, -0.667, -12.791], [-8.397, 1.383, -12.394], [-11.821, -0.518, -11.816], [-3.68, -0.806, -11.796], [-4.064, 3.886, -11.745], [-5.495, 1.708, -11.691], [-9.204, -2.898, -11.539], [-7.282, -1.514, -10.983], [-1.864, 1.45, -9.72], [-9.6, -3.978, -9.537], [-9.514, 1.371, -9.465], [-5.702, 1.288, -9.484], [-3.889, 5.454, -9.557], [-11.421, 0.183, -9.412], [-3.681, 0.139, -9.41], [-7.71, 0.026, -9.298], [-1.887, 2.626, -7.731], [-9.533, 2.646, -7.597], [-5.687, 2.749, -7.633], [-9.56, -2.65, -7.597], [-3.775, 4.05, -7.704], [-3.805, -1.352, -7.655], [-11.472, -1.33, -7.654], [-7.616, -1.392, -7.484], [-1.903, 1.356, -5.747], [-9.544, -4.045, -5.722], [-9.525, 1.334, -5.672], [-5.699, 1.366, -5.739], [-11.44, 0.0, -5.72], [-7.613, 0.027, -5.668], [-3.796, -0.0, -5.726], [-11.439, -5.403, -5.742], [-11.43, -1.347, -3.81], [-7.62, -1.347, -3.81], [-3.81, -1.347, -3.81], [-3.81, 4.041, -3.81], [-9.525, 2.694, -3.81], [-5.715, 2.694, -3.81], [-1.905, 2.694, -3.81], [-9.525, -2.694, -3.81], [-9.525, 1.347, -1.905], [-5.715, 1.347, -1.905], [-1.905, 1.347, -1.905], [-9.525, -4.041, -1.905], [-3.81, 0.0, -1.905], [-11.43, -5.388, -1.905], [-11.43, 0.0, -1.905], [-7.62, 0.0, -1.905], [-3.81, -1.347, 0.0], [-3.81, 4.041, 0.0], [-11.43, -1.347, 0.0], [-7.62, -1.347, 0.0], [-13.335, -2.694, 0.0], [-9.525, -2.694, 0.0], [-9.525, 2.694, 0.0], [-5.715, 2.694, 0.0], [-1.905, 1.347, 1.905], [-9.525, -4.041, 1.905], [-9.525, 1.347, 1.905], [-5.715, 1.347, 1.905], [-11.43, 0.0, 1.905], [-7.62, 0.0, 1.905], [-3.81, 0.0, 1.905], [-11.43, -5.388, 1.905], [-11.43, -1.347, 3.81], [-7.62, -1.347, 3.81], [-3.81, -1.347, 3.81], [-3.81, 4.041, 3.81], [-5.715, -2.694, 3.81], [-5.715, 2.694, 3.81], [-13.335, -2.694, 3.81], [-9.525, -2.694, 3.81], [-9.514, 1.357, 5.738], [-5.719, 1.33, 5.715], [-1.904, 1.35, 5.71], [-9.529, -4.045, 5.716], [-3.808, -0.001, 5.698], [-3.816, 5.385, 5.708], [-11.418, 0.018, 5.688], [-7.624, -0.021, 5.733], [-3.792, -1.366, 7.591], [-11.414, -1.325, 7.601], [-3.836, 4.034, 7.617], [-7.621, -1.356, 7.67], [-1.905, 2.729, 7.579], [-9.522, -2.698, 7.611], [-9.516, 2.686, 7.663], [-5.718, 2.642, 7.635], [-11.368, 0.114, 9.433], [-3.781, 0.001, 9.456], [-3.87, 5.333, 9.561], [-1.904, 1.379, 9.486], [-9.553, -4.095, 9.504], [-5.734, 1.252, 9.538], [-7.645, -0.123, 9.684], [-9.46, 1.394, 9.628], [-2.018, 2.965, 11.134], [-11.394, -1.344, 11.273], [-9.457, -2.672, 11.293], [-3.675, -1.31, 11.362], [-5.641, 2.657, 11.35], [-3.906, 4.124, 11.512], [-5.725, -2.544, 11.498], [-7.663, -1.354, 11.646], [-3.301, 0.069, 13.173], [-11.221, -0.638, 13.388], [-10.092, -4.087, 13.448], [-5.387, 1.081, 13.462], [-1.978, 2.145, 13.489], [-8.707, 1.872, 13.513], [-11.525, -3.045, 14.887], [-12.212, 1.447, 14.924], [-9.071, 0.367, 14.938], [-3.338, 3.247, 14.95], [-5.934, -0.445, 14.957], [-6.487, 4.048, 14.992], [-5.301, 1.977, 15.826], [-8.52, 2.861, 15.838], [-14.238, 0.177, 15.85], [-2.154, 1.062, 15.854], [-11.081, -0.722, 15.861], [-7.878, -1.635, 15.888], [-7.334, 0.701, 16.767], [-4.144, -0.211, 16.774], [-13.073, -1.978, 16.792], [-4.818, 4.321, 16.807], [-9.868, -2.893, 16.809], [-10.487, 1.582, 16.807], [-11.872, -4.185, 17.73], [-12.527, 0.306, 17.74], [-6.163, -1.496, 17.741], [-3.599, 2.088, 17.742], [-6.786, 2.996, 17.744], [-9.322, -0.611, 17.752], [-5.609, 0.823, 18.757], [-8.787, 1.724, 18.761], [-11.33, -1.878, 18.766], [-8.153, -2.773, 18.77], [-3.074, 4.404, 18.773], [-2.436, -0.085, 18.779], [-5.074, 3.14, 19.745], [-4.442, -1.344, 19.739], [-10.79, 0.448, 19.735], [-7.613, -0.447, 19.736], [-10.159, -4.046, 19.738], [-1.902, 2.239, 19.741], [-0.718, 0.036, 20.719], [-3.893, 0.936, 20.719], [-6.431, -2.655, 20.717], [-7.064, 1.836, 20.716], [-9.606, -1.756, 20.712], [-12.785, -0.86, 20.713], [-5.893, -0.342, 21.709], [-9.066, 0.559, 21.702], [-11.607, -3.038, 21.703], [-12.242, 1.454, 21.704], [-3.352, 3.247, 21.706], [-6.53, 4.146, 21.707], [-5.354, 1.976, 22.698], [-8.528, 2.877, 22.697], [-11.073, -0.717, 22.688], [-7.894, -1.614, 22.698], [-14.246, 0.175, 22.693], [-2.177, 1.071, 22.698], [-4.808, 4.257, 23.671], [-4.172, -0.227, 23.677], [-10.524, 1.572, 23.672], [-7.342, 0.679, 23.671], [-9.886, -2.929, 23.666], [-13.063, -2.034, 23.667], [-6.172, -1.505, 24.667], [-9.343, -0.593, 24.625], [-11.882, -4.213, 24.648], [-12.519, 0.293, 24.635], [-3.635, 2.085, 24.632], [-6.81, 2.994, 24.643]]}, "structure_relaxed_in_r2scan": {"lattice_angstrom": [[-3.81, 5.388, 0.0], [-11.43, -5.388, 0.0], [-3.75, 1.53, 41.726]], "species": ["Si", "Si", "Si", "Si", "Si", "Si", "Si", "Si", "Si", "Si", "Si", "Si", "Mo", "Mo", "Mo", "Mo", "Mo", "Mo", "Si", "Si", "Si", "Si", "Si", "Si", "S", "S", "S", "S", "Zn", "Zn", "S", "S", "S", "S", "S", "Zn", "Zn", "Zn", "Zn", "Zn", "Zn", "Zn", "Zn", "S", "S", "S", "S", "S", "S", "S", "S", "Zn", "Zn", "Zn", "Zn", "S", "S", "S", "S", "Zn", "Zn", "Zn", "Zn", "S", "S", "S", "S", "Zn", "Zn", "Zn", "Zn", "S", "S", "S", "S", "Zn", "Zn", "Zn", "Zn", "S", "S", "S", "S", "Zn", "Zn", "Zn", "Zn", "S", "S", "S", "S", "Zn", "Zn", "Zn", "Zn", "S", "S", "S", "S", "Zn", "Zn", "Zn", "Zn", "S", "S", "S", "S", "Zn", "Zn", "Zn", "Zn", "Zn", "Zn", "Zn", "S", "S", "S", "Zn", "S", "Zn", "S", "Zn", "S", "Zn", "S", "Zn", "S", "Zn", "Zn", "S", "S", "S", "S", "Si", "Si", "Si", "Si", "Si", "Si", "Mo", "Mo", "Mo", "Mo", "Mo", "Mo", "Si", "Si", "Si", "Si", "Si", "Si", "Si", "Si", "Si", "Si", "Si", "Si", "Mo", "Mo", "Mo", "Mo", "Mo", "Mo", "Si", "Si", "Si", "Si", "Si", "Si", "Si", "Si", "Si", "Si", "Si", "Si", "Mo", "Mo", "Mo", "Mo", "Mo", "Mo", "Si", "Si", "Si", "Si", "Si", "Si", "Si", "Si", "Si", "Si", "Si", "Si", "Mo", "Mo", "Mo", "Mo", "Mo", "Mo"], "cartesian_positions_angstrom": [[-7.583, -3.386, -16.109], [-10.756, -2.48, -16.063], [-8.232, 1.116, -16.062], [-5.032, 0.24, -16.066], [-13.947, -1.572, -16.042], [-1.86, -0.653, -16.049], [-7.664, 3.483, -15.162], [-7.074, -1.06, -15.155], [-1.314, 1.607, -15.134], [-13.356, 0.685, -15.091], [-4.494, 2.526, -15.071], [-10.144, -0.189, -15.055], [-9.65, 2.222, -14.262], [-9.018, -2.383, -14.205], [-3.322, 0.407, -14.166], [-3.948, 4.864, -14.152], [-12.181, -1.463, -14.155], [-6.521, 1.274, -14.096], [-11.56, 0.96, -13.33], [-11.008, -3.568, -13.328], [-5.33, -0.864, -13.299], [-5.974, 3.692, -13.263], [-2.707, 2.728, -13.226], [-8.016, -0.627, -12.802], [-8.402, 1.419, -12.374], [-11.806, -0.481, -11.822], [-3.661, -0.739, -11.816], [-4.02, 3.87, -11.744], [-5.506, 1.763, -11.705], [-9.194, -2.911, -11.543], [-7.329, -1.543, -10.978], [-1.873, 1.447, -9.707], [-9.618, -3.973, -9.524], [-9.516, 1.359, -9.443], [-5.716, 1.285, -9.497], [-3.897, 5.465, -9.493], [-11.436, 0.194, -9.414], [-3.694, 0.144, -9.394], [-7.715, 0.003, -9.307], [-1.885, 2.623, -7.725], [-9.535, 2.65, -7.593], [-5.7, 2.732, -7.643], [-9.566, -2.639, -7.593], [-3.784, 4.029, -7.681], [-3.806, -1.356, -7.644], [-11.48, -1.326, -7.652], [-7.62, -1.392, -7.474], [-1.904, 1.353, -5.741], [-9.549, -4.043, -5.718], [-9.53, 1.335, -5.665], [-5.702, 1.365, -5.735], [-11.445, 0.002, -5.725], [-7.617, 0.032, -5.669], [-3.801, -0.003, -5.728], [-11.44, -5.405, -5.742], [-11.43, -1.347, -3.81], [-7.62, -1.347, -3.81], [-3.81, -1.347, -3.81], [-3.81, 4.041, -3.81], [-9.525, 2.694, -3.81], [-5.715, 2.694, -3.81], [-1.905, 2.694, -3.81], [-9.525, -2.694, -3.81], [-9.525, 1.347, -1.905], [-5.715, 1.347, -1.905], [-1.905, 1.347, -1.905], [-9.525, -4.041, -1.905], [-3.81, 0.0, -1.905], [-11.43, -5.388, -1.905], [-11.43, 0.0, -1.905], [-7.62, 0.0, -1.905], [-3.81, -1.347, 0.0], [-3.81, 4.041, 0.0], [-11.43, -1.347, 0.0], [-7.62, -1.347, 0.0], [-13.335, -2.694, 0.0], [-9.525, -2.694, 0.0], [-9.525, 2.694, 0.0], [-5.715, 2.694, 0.0], [-1.905, 1.347, 1.905], [-9.525, -4.041, 1.905], [-9.525, 1.347, 1.905], [-5.715, 1.347, 1.905], [-11.43, 0.0, 1.905], [-7.62, 0.0, 1.905], [-3.81, 0.0, 1.905], [-11.43, -5.388, 1.905], [-11.43, -1.347, 3.81], [-7.62, -1.347, 3.81], [-3.81, -1.347, 3.81], [-3.81, 4.041, 3.81], [-5.715, -2.694, 3.81], [-5.715, 2.694, 3.81], [-13.335, -2.694, 3.81], [-9.525, -2.694, 3.81], [-9.513, 1.354, 5.736], [-5.715, 1.326, 5.714], [-1.903, 1.347, 5.711], [-9.527, -4.048, 5.714], [-3.804, -0.01, 5.713], [-3.814, 5.38, 5.713], [-11.417, 0.012, 5.695], [-7.623, -0.024, 5.738], [-3.786, -1.364, 7.618], [-11.41, -1.328, 7.606], [-3.831, 4.028, 7.617], [-7.62, -1.363, 7.662], [-1.9, 2.726, 7.58], [-9.522, -2.702, 7.611], [-9.511, 2.688, 7.658], [-5.715, 2.641, 7.63], [-11.358, 0.11, 9.44], [-3.772, -0.003, 9.498], [-3.86, 5.33, 9.558], [-1.899, 1.374, 9.487], [-9.546, -4.103, 9.5], [-5.731, 1.245, 9.525], [-7.646, -0.131, 9.673], [-9.452, 1.392, 9.612], [-2.005, 2.952, 11.139], [-11.388, -1.347, 11.276], [-9.458, -2.689, 11.3], [-3.676, -1.292, 11.431], [-5.653, 2.693, 11.288], [-3.898, 4.115, 11.5], [-5.728, -2.568, 11.496], [-7.658, -1.37, 11.618], [-3.315, 0.117, 13.269], [-11.23, -0.684, 13.402], [-10.121, -4.135, 13.453], [-5.448, 1.045, 13.443], [-2.015, 2.18, 13.515], [-8.706, 1.833, 13.484], [-11.521, -3.056, 14.882], [-12.212, 1.42, 14.939], [-9.071, 0.33, 14.896], [-3.408, 3.265, 14.949], [-5.974, -0.476, 14.911], [-6.504, 4.02, 15.089], [-5.312, 1.96, 15.819], [-8.554, 2.85, 15.812], [-14.242, 0.163, 15.852], [-2.181, 1.019, 15.825], [-11.098, -0.728, 15.865], [-7.902, -1.647, 15.894], [-7.357, 0.703, 16.753], [-4.197, -0.201, 16.766], [-13.079, -2.006, 16.8], [-4.805, 4.315, 16.839], [-9.889, -2.904, 16.804], [-10.487, 1.572, 16.81], [-11.864, -4.202, 17.731], [-12.521, 0.297, 17.754], [-6.165, -1.488, 17.729], [-3.605, 2.079, 17.734], [-6.802, 2.992, 17.73], [-9.329, -0.599, 17.747], [-5.619, 0.837, 18.742], [-8.796, 1.736, 18.75], [-11.344, -1.878, 18.75], [-8.166, -2.762, 18.76], [-3.073, 4.401, 18.765], [-2.444, -0.074, 18.766], [-5.079, 3.151, 19.744], [-4.446, -1.328, 19.734], [-10.797, 0.462, 19.732], [-7.618, -0.43, 19.738], [-10.167, -4.034, 19.743], [-1.906, 2.246, 19.742], [-0.714, 0.044, 20.711], [-3.887, 0.948, 20.708], [-6.423, -2.64, 20.702], [-7.061, 1.85, 20.704], [-9.603, -1.745, 20.702], [-12.774, -0.855, 20.713], [-5.891, -0.318, 21.699], [-9.066, 0.583, 21.693], [-11.602, -3.019, 21.697], [-12.236, 1.478, 21.693], [-3.347, 3.269, 21.696], [-6.526, 4.17, 21.697], [-5.349, 2.006, 22.702], [-8.527, 2.909, 22.696], [-11.065, -0.691, 22.688], [-7.888, -1.586, 22.698], [-14.241, 0.202, 22.696], [-2.171, 1.097, 22.702], [-4.792, 4.283, 23.665], [-4.154, -0.2, 23.673], [-10.508, 1.602, 23.662], [-7.328, 0.711, 23.658], [-9.873, -2.901, 23.663], [-13.046, -2.008, 23.667], [-6.161, -1.463, 24.669], [-9.322, -0.558, 24.619], [-11.868, -4.18, 24.648], [-12.498, 0.33, 24.622], [-3.613, 2.12, 24.628], [-6.805, 3.039, 24.633]]}}, {"contact_face": "(101)", "contact_strains_percent": [4.1, -2.9], "area_angstrom2": 82.1, "formula": "Mo30S56Si60Zn49", "electron_barrier_eV": 1.3, "hole_barrier_eV": 2.06, "interface_energy_J_per_m2": 1.74, "k_mesh": [4, 4, 1], "largest_force_eV_per_angstrom": 0.117, "relaxation_settled": true, "thickest_mixed_layer_angstrom": 0.0, "contact_atoms": 90, "contact_atoms_over_3.6_angstrom_from_the_semiconductors": 62, "structure_from_the_learned_potential": {"lattice_angstrom": [[7.62, 5.388, 0.0], [-7.62, 5.388, 0.0], [0.262, -3.114, 40.669]], "species": ["Si", "Si", "Si", "Si", "Si", "Si", "Si", "Si", "Si", "Si", "Si", "Si", "Mo", "Mo", "Mo", "Mo", "Mo", "Mo", "Si", "Si", "Si", "Si", "Si", "Si", "S", "S", "S", "S", "S", "S", "S", "S", "Zn", "Zn", "Zn", "Zn", "Zn", "Zn", "Zn", "Zn", "S", "S", "S", "S", "S", "S", "S", "S", "Zn", "Zn", "Zn", "Zn", "S", "S", "S", "S", "Zn", "Zn", "Zn", "Zn", "S", "S", "S", "S", "Zn", "Zn", "Zn", "Zn", "S", "S", "S", "S", "Zn", "Zn", "Zn", "Zn", "S", "S", "S", "S", "Zn", "Zn", "Zn", "Zn", "S", "S", "S", "S", "Zn", "Zn", "Zn", "Zn", "S", "S", "S", "S", "Zn", "Zn", "Zn", "Zn", "S", "S", "S", "Zn", "S", "Zn", "Zn", "Zn", "S", "Zn", "Zn", "S", "Zn", "S", "Zn", "S", "Zn", "S", "Zn", "S", "Zn", "S", "S", "Zn", "S", "S", "Zn", "Si", "Si", "S", "S", "Si", "Si", "Si", "Si", "Mo", "Mo", "Mo", "Mo", "Mo", "Mo", "Si", "Si", "Si", "Si", "Si", "Si", "Si", "Si", "Si", "Si", "Si", "Si", "Mo", "Mo", "Mo", "Mo", "Mo", "Mo", "Si", "Si", "Si", "Si", "Si", "Si", "Si", "Si", "Si", "Si", "Si", "Si", "Mo", "Mo", "Mo", "Mo", "Mo", "Mo", "Si", "Si", "Si", "Si", "Si", "Si", "Si", "Si", "Si", "Si", "Si", "Si", "Mo", "Mo", "Mo", "Mo", "Mo", "Mo"], "cartesian_positions_angstrom": [[-3.567, 6.445, -15.42], [-0.945, 8.268, -15.406], [-6.087, 4.647, -15.365], [2.787, 5.574, -15.351], [0.274, 3.781, -15.337], [-2.268, 1.96, -15.327], [4.233, 3.499, -14.532], [-2.11, 4.411, -14.459], [1.711, 1.735, -14.43], [6.772, 5.352, -14.369], [2.998, 8.075, -14.335], [0.373, 6.226, -14.316], [-1.98, 6.919, -13.586], [0.644, 8.641, -13.48], [-4.495, 5.134, -13.463], [-0.599, 2.348, -13.399], [4.39, 5.861, -13.388], [1.982, 4.142, -13.331], [-4.191, 7.47, -12.614], [-1.809, 9.168, -12.581], [-6.777, 5.662, -12.528], [2.085, 6.666, -12.504], [-1.488, 4.922, -12.222], [-2.411, 2.051, -11.694], [0.273, 3.8, -11.556], [3.738, 4.302, -11.482], [-3.368, 4.093, -11.35], [-0.131, 9.467, -11.181], [1.9, 6.783, -9.793], [-5.639, 6.805, -9.637], [-1.87, 6.809, -9.554], [5.643, 6.767, -9.583], [3.691, 5.406, -9.382], [-3.75, 5.524, -9.35], [0.008, 5.579, -9.311], [-7.523, 5.589, -9.32], [1.882, 8.079, -7.746], [1.938, 2.641, -7.681], [-1.889, 8.059, -7.636], [-1.92, 2.769, -7.619], [0.036, 4.024, -7.634], [-0.005, 9.456, -7.596], [-3.84, 4.033, -7.601], [3.817, 4.033, -7.579], [1.894, 6.762, -5.784], [-1.901, 6.73, -5.71], [-1.9, 1.361, -5.752], [1.909, 1.36, -5.724], [-3.815, 5.394, -5.693], [0.014, 0.012, -5.684], [0.007, 5.385, -5.707], [3.799, 5.41, -5.693], [-3.81, 4.041, -3.81], [0.0, 9.429, -3.81], [0.0, 4.041, -3.81], [3.81, 4.041, -3.81], [-1.905, 8.082, -3.81], [1.905, 2.694, -3.81], [1.905, 8.082, -3.81], [-1.905, 2.694, -3.81], [-1.905, 6.735, -1.905], [1.905, 1.347, -1.905], [1.905, 6.735, -1.905], [-1.905, 1.347, -1.905], [0.0, 0.0, -1.905], [3.81, 5.388, -1.905], [-3.81, 5.388, -1.905], [0.0, 5.388, -1.905], [0.0, 9.429, 0.0], [3.81, 4.041, 0.0], [-3.81, 4.041, 0.0], [0.0, 4.041, 0.0], [1.905, 2.694, 0.0], [-1.905, 2.694, 0.0], [-1.905, 8.082, 0.0], [1.905, 8.082, 0.0], [1.905, 1.347, 1.905], [-1.905, 1.347, 1.905], [-1.905, 6.735, 1.905], [1.905, 6.735, 1.905], [3.81, 5.388, 1.905], [0.0, 5.388, 1.905], [-7.62, 5.388, 1.905], [-3.81, 5.388, 1.905], [3.81, 4.041, 3.81], [0.0, 4.041, 3.81], [0.0, 9.429, 3.81], [-3.81, 4.041, 3.81], [-1.905, 2.694, 3.81], [1.905, 8.082, 3.81], [1.905, 2.694, 3.81], [-1.905, 8.082, 3.81], [-1.915, 1.338, 5.685], [1.913, 6.718, 5.686], [1.9, 1.372, 5.774], [-1.896, 6.726, 5.723], [0.007, 5.375, 5.719], [-3.822, 5.4, 5.72], [3.808, 5.37, 5.71], [0.01, 0.009, 5.703], [3.804, 3.999, 7.599], [0.032, 9.42, 7.6], [0.002, 4.031, 7.644], [-1.922, 2.732, 7.538], [-3.831, 4.083, 7.669], [1.922, 8.072, 7.564], [-1.897, 8.079, 7.627], [1.905, 2.649, 7.761], [5.781, 6.634, 9.323], [3.833, 5.326, 9.496], [0.121, 10.799, 9.481], [1.907, 6.652, 9.404], [-0.057, 5.43, 9.502], [-1.967, 6.743, 9.562], [-3.877, 5.431, 9.62], [-5.713, 6.863, 9.83], [-1.728, 2.636, 11.07], [0.006, 9.308, 11.275], [1.919, 7.971, 11.271], [-3.716, 3.741, 11.335], [-2.048, 8.14, 11.41], [3.886, 4.271, 11.51], [-0.134, 4.225, 11.522], [1.966, 3.07, 11.902], [5.87, 6.729, 13.105], [1.677, 6.697, 13.185], [-0.296, 10.055, 13.379], [-1.09, 5.005, 13.558], [-3.222, 4.018, 13.587], [-1.997, 7.142, 13.629], [-4.831, 5.484, 13.679], [2.236, 3.405, 14.371], [4.772, 5.172, 14.512], [-0.062, 1.744, 14.583], [1.006, 8.043, 14.681], [-2.487, 2.224, 15.381], [-3.797, 6.832, 15.412], [2.536, 5.846, 15.414], [-1.318, 8.624, 15.44], [-6.374, 5.049, 15.482], [0.041, 4.017, 15.538], [-2.333, 4.699, 16.242], [2.836, 8.343, 16.28], [0.119, 6.443, 16.321], [6.544, 5.6, 16.375], [3.919, 3.791, 16.395], [1.544, 2.079, 16.453], [-4.674, 5.381, 17.327], [4.161, 6.295, 17.331], [-2.174, 7.16, 17.342], [-0.948, 2.679, 17.364], [0.353, 8.972, 17.371], [1.634, 4.52, 17.39], [5.629, 4.208, 18.374], [1.823, 6.914, 18.341], [0.557, 0.613, 18.38], [-3.26, 3.322, 18.349], [3.108, 2.415, 18.384], [-0.728, 5.112, 18.364], [-0.526, 7.531, 19.334], [3.292, 4.846, 19.351], [2.017, 9.338, 19.33], [5.824, 6.633, 19.345], [-3.065, 5.738, 19.336], [0.743, 3.036, 19.354], [0.889, 5.536, 20.312], [-2.908, 8.228, 20.338], [3.426, 7.334, 20.314], [-0.383, 10.019, 20.326], [-1.656, 3.735, 20.324], [-5.462, 6.423, 20.336], [4.89, 5.263, 21.329], [1.08, 7.955, 21.318], [-0.194, 1.67, 21.328], [-4.003, 4.364, 21.323], [2.354, 3.465, 21.325], [-1.457, 6.161, 21.323], [-1.266, 8.591, 22.314], [2.539, 5.882, 22.315], [-6.364, 4.994, 22.308], [-2.54, 2.295, 22.317], [-3.808, 6.798, 22.309], [0.012, 4.096, 22.315], [0.148, 6.591, 23.295], [3.966, 3.883, 23.312], [2.668, 8.38, 23.287], [6.496, 5.676, 23.314], [-2.394, 4.795, 23.287], [1.418, 2.087, 23.311], [4.145, 6.301, 24.291], [0.326, 9.016, 24.284], [-0.92, 2.702, 24.28], [-4.764, 5.428, 24.269], [1.63, 4.49, 24.288], [-2.203, 7.227, 24.276]]}, "structure_relaxed_in_r2scan": {"lattice_angstrom": [[7.62, 5.388, 0.0], [-7.62, 5.388, 0.0], [0.327, -3.104, 40.748]], "species": ["Si", "Si", "Si", "Si", "Si", "Si", "Si", "Si", "Si", "Si", "Si", "Si", "Mo", "Mo", "Mo", "Mo", "Mo", "Mo", "Si", "Si", "Si", "Si", "Si", "Si", "S", "S", "S", "S", "S", "S", "S", "S", "Zn", "Zn", "Zn", "Zn", "Zn", "Zn", "Zn", "Zn", "S", "S", "S", "S", "S", "S", "S", "S", "Zn", "Zn", "Zn", "Zn", "S", "S", "S", "S", "Zn", "Zn", "Zn", "Zn", "S", "S", "S", "S", "Zn", "Zn", "Zn", "Zn", "S", "S", "S", "S", "Zn", "Zn", "Zn", "Zn", "S", "S", "S", "S", "Zn", "Zn", "Zn", "Zn", "S", "S", "S", "S", "Zn", "Zn", "Zn", "Zn", "S", "S", "S", "S", "Zn", "Zn", "Zn", "Zn", "S", "S", "S", "Zn", "S", "Zn", "Zn", "Zn", "S", "Zn", "Zn", "S", "Zn", "S", "Zn", "S", "Zn", "S", "Zn", "S", "Zn", "S", "S", "Zn", "S", "S", "Zn", "Si", "Si", "S", "S", "Si", "Si", "Si", "Si", "Mo", "Mo", "Mo", "Mo", "Mo", "Mo", "Si", "Si", "Si", "Si", "Si", "Si", "Si", "Si", "Si", "Si", "Si", "Si", "Mo", "Mo", "Mo", "Mo", "Mo", "Mo", "Si", "Si", "Si", "Si", "Si", "Si", "Si", "Si", "Si", "Si", "Si", "Si", "Mo", "Mo", "Mo", "Mo", "Mo", "Mo", "Si", "Si", "Si", "Si", "Si", "Si", "Si", "Si", "Si", "Si", "Si", "Si", "Mo", "Mo", "Mo", "Mo", "Mo", "Mo"], "cartesian_positions_angstrom": [[-3.593, 6.462, -15.414], [-0.972, 8.279, -15.41], [-6.111, 4.662, -15.374], [2.769, 5.578, -15.32], [0.243, 3.786, -15.352], [-2.27, 1.974, -15.338], [4.245, 3.497, -14.509], [-2.127, 4.386, -14.446], [1.69, 1.734, -14.42], [6.759, 5.332, -14.334], [3.019, 8.085, -14.344], [0.346, 6.183, -14.317], [-1.96, 6.872, -13.596], [0.64, 8.622, -13.475], [-4.49, 5.107, -13.463], [-0.592, 2.356, -13.431], [4.402, 5.853, -13.404], [1.97, 4.133, -13.321], [-4.2, 7.416, -12.63], [-1.817, 9.122, -12.552], [-6.766, 5.657, -12.545], [2.081, 6.664, -12.578], [-1.453, 4.9, -12.236], [-2.415, 2.055, -11.713], [0.294, 3.78, -11.531], [3.744, 4.368, -11.519], [-3.372, 4.062, -11.332], [-0.127, 9.456, -11.171], [1.892, 6.783, -9.75], [-5.615, 6.806, -9.597], [-1.87, 6.802, -9.526], [5.647, 6.77, -9.584], [3.69, 5.42, -9.389], [-3.735, 5.506, -9.343], [0.004, 5.56, -9.325], [-7.521, 5.597, -9.358], [1.874, 8.081, -7.741], [1.947, 2.648, -7.666], [-1.882, 8.063, -7.636], [-1.919, 2.762, -7.62], [0.032, 4.015, -7.621], [-0.002, 9.469, -7.6], [-3.838, 4.022, -7.581], [3.824, 4.037, -7.583], [1.893, 6.758, -5.769], [-1.9, 6.733, -5.7], [-1.899, 1.36, -5.741], [1.912, 1.358, -5.708], [-3.812, 5.399, -5.696], [0.016, 0.013, -5.692], [0.004, 5.386, -5.714], [3.798, 5.411, -5.703], [-3.81, 4.041, -3.81], [0.0, 9.429, -3.81], [0.0, 4.041, -3.81], [3.81, 4.041, -3.81], [-1.905, 8.082, -3.81], [1.905, 2.694, -3.81], [1.905, 8.082, -3.81], [-1.905, 2.694, -3.81], [-1.905, 6.735, -1.905], [1.905, 1.347, -1.905], [1.905, 6.735, -1.905], [-1.905, 1.347, -1.905], [0.0, 0.0, -1.905], [3.81, 5.388, -1.905], [-3.81, 5.388, -1.905], [0.0, 5.388, -1.905], [0.0, 9.429, 0.0], [3.81, 4.041, 0.0], [-3.81, 4.041, 0.0], [0.0, 4.041, 0.0], [1.905, 2.694, 0.0], [-1.905, 2.694, 0.0], [-1.905, 8.082, 0.0], [1.905, 8.082, 0.0], [1.905, 1.347, 1.905], [-1.905, 1.347, 1.905], [-1.905, 6.735, 1.905], [1.905, 6.735, 1.905], [3.81, 5.388, 1.905], [0.0, 5.388, 1.905], [-7.62, 5.388, 1.905], [-3.81, 5.388, 1.905], [3.81, 4.041, 3.81], [0.0, 4.041, 3.81], [0.0, 9.429, 3.81], [-3.81, 4.041, 3.81], [-1.905, 2.694, 3.81], [1.905, 8.082, 3.81], [1.905, 2.694, 3.81], [-1.905, 8.082, 3.81], [-1.909, 1.321, 5.682], [1.916, 6.716, 5.692], [1.905, 1.32, 5.704], [-1.9, 6.72, 5.717], [0.008, 5.378, 5.713], [-3.802, 5.372, 5.727], [3.809, 5.361, 5.722], [-0.003, -0.018, 5.714], [3.805, 3.995, 7.612], [0.011, 9.377, 7.591], [0.009, 4.01, 7.596], [-1.897, 2.681, 7.555], [-3.8, 4.027, 7.646], [1.925, 8.054, 7.587], [-1.91, 8.043, 7.636], [1.908, 2.645, 7.606], [5.732, 6.62, 9.377], [3.797, 5.322, 9.543], [0.02, 10.722, 9.484], [1.901, 6.678, 9.449], [-0.007, 5.333, 9.532], [-1.908, 6.704, 9.566], [-3.77, 5.349, 9.589], [-5.691, 6.67, 9.543], [-1.714, 2.662, 11.119], [-0.013, 9.35, 11.351], [1.919, 8.0, 11.332], [-3.704, 3.794, 11.401], [-2.039, 8.152, 11.371], [3.782, 4.151, 11.522], [-0.002, 4.081, 11.442], [1.92, 2.996, 11.064], [5.824, 6.801, 13.193], [1.622, 6.808, 13.272], [-0.331, 10.132, 13.478], [-1.556, 5.342, 14.167], [-3.435, 4.121, 13.694], [-2.107, 7.408, 13.709], [-4.965, 5.662, 13.694], [2.287, 3.55, 14.704], [4.789, 5.301, 14.699], [-0.084, 1.847, 14.667], [0.992, 8.151, 14.762], [-2.508, 2.345, 15.48], [-3.844, 6.955, 15.482], [2.532, 5.958, 15.535], [-1.33, 8.733, 15.578], [-6.383, 5.151, 15.581], [0.044, 4.128, 15.61], [-2.341, 4.792, 16.448], [2.791, 8.422, 16.382], [0.138, 6.561, 16.412], [6.561, 5.704, 16.471], [3.964, 3.887, 16.561], [1.492, 2.126, 16.581], [-4.692, 5.442, 17.421], [4.189, 6.373, 17.442], [-2.159, 7.236, 17.433], [-0.921, 2.748, 17.462], [0.366, 9.041, 17.46], [1.644, 4.571, 17.488], [5.63, 4.288, 18.487], [1.84, 6.974, 18.436], [0.566, 0.698, 18.494], [-3.254, 3.395, 18.448], [3.109, 2.48, 18.488], [-0.722, 5.183, 18.463], [-0.522, 7.606, 19.432], [3.301, 4.914, 19.45], [2.018, 9.408, 19.433], [5.835, 6.697, 19.441], [-3.063, 5.818, 19.441], [0.747, 3.113, 19.454], [0.919, 5.587, 20.414], [-2.884, 8.274, 20.434], [3.449, 7.379, 20.412], [-0.355, 10.064, 20.423], [-1.629, 3.784, 20.42], [-5.437, 6.468, 20.436], [4.917, 5.308, 21.43], [1.107, 7.996, 21.401], [-0.166, 1.715, 21.427], [-3.976, 4.408, 21.411], [2.382, 3.506, 21.426], [-1.429, 6.205, 21.411], [-1.235, 8.627, 22.409], [2.564, 5.921, 22.404], [-6.331, 5.028, 22.411], [-2.515, 2.335, 22.398], [-3.776, 6.833, 22.417], [0.043, 4.138, 22.404], [0.194, 6.611, 23.391], [4.016, 3.894, 23.399], [2.72, 8.396, 23.381], [6.549, 5.691, 23.392], [-2.346, 4.811, 23.378], [1.465, 2.099, 23.394], [4.185, 6.326, 24.36], [0.382, 9.017, 24.372], [-0.885, 2.725, 24.355], [-4.718, 5.442, 24.369], [1.672, 4.509, 24.371], [-2.144, 7.238, 24.366]]}}], "notes_on_the_results": {"notes": ["in cells 1, 2, 3 and 4 the two interfaces together are rich in the semiconductor's anions, as the search could choose among a face's endings and add atoms; a real contact with fewer to draw on could have another barrier", "the search could add or remove atoms at the chemical potentials given, as if from a reservoir, and the interface energy includes what that gained; had the two crystals been their only source, with pure elements left over, the same cells would give 2.36 J/m², or less if those elements reacted in turn", "the calculated gap is 0.2 to 0.4 eV narrower than the measured one"]}, "run_times": ["structure search with the learned potential PET-MAD, 8 runs (98 to 216 atoms): 319 to 1,206 s each on 16 vCPUs (AMD EPYC, Intel Xeon).", "r²SCAN relaxation in our DFT code, 4 runs (163 to 199 atoms): 127 to 811 s each on 16 vCPUs (AMD EPYC).", "r²SCAN single point in our DFT code (163 atoms): 981 s on 16 vCPUs (AMD EPYC).", "r²SCAN single point in our DFT code, 2 runs (198 to 199 atoms): 162 to 182 s each on 16 vCPUs (AMD EPYC, Intel Xeon).", "r²SCAN single point in our DFT code (195 atoms): 278 s on 60 vCPUs (Intel Xeon)."]}